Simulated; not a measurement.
{"formula": "In2S", "space_group": "P31m", "property": "Seebeck coefficient against doping and temperature", "of": {"carriers": "holes"}, "method": {"name": "Boltzmann equation at a constant relaxation time, on HSE06's bands with spin–orbit coupling, as our own script fitted them to its levels and r²SCAN's", "program": "The DFT code and BoltzTraP2 26.3.1", "known_error": "In our tests on five undoped semimetals at 300 K, it had the wrong sign in two, and missed the measured coefficients by 8 to 79 μV/K, while it gave another, Fe₂VAl, a false gap of about 1 eV. In later tests with the DFT code on ScAs and WSi₂, whose bands overlap by over 1 eV, it had the right signs, and missed their small coefficients by up to 7 μV/K. Our only test on a doped crystal whose bands overlap by over 0.1 eV in r²SCAN was Cu₃SbSe₄, which is really a semiconductor, and there it missed measured coefficients by up to 370 μV/K."}, "notes": ["BoltzTraP2 interpolated the bands from 742 k-points that symmetry leaves distinct, and misses further points near the edges by about 11 meV.", "Each mass is that of one parabolic band with as many holes and the same conductivity or Seebeck coefficient. Those are of the holes alone, and count the undoped crystal's own among them.", "The values without an axis are for grains of all orientations side by side.", "While one sign of carrier conducts, the coefficient depends on how the relaxation time changes with energy, and not on its length. The second set of values has scattering in proportion to the density of states, which in doped crystals missed measurements by more, nearly always falling short, and sometimes had the wrong sign. Among undoped semimetals it had the measured sign in CoSi, NbP, NbAs, TaAs and ScAs, but on r²SCAN's bands not in Fe₂VAl.", "Doping only moves the Fermi level in the static crystal's bands, which is crude at 10²¹ per cm³. Phonon drag and polarons are left out, and whether the crystal can be so doped or so heated isn't calculated."], "caution": "Some of these results are doubtful; see the notes after them.", "values": {"net_doping_per_cm3": [1e+18, 1e+19, 1e+20, 1e+21], "seebeck_coefficient_microvolt_per_K": {"300 K": [63, 63, 61, 26], "600 K": [68, 69, 78, 53], "900 K": [56, 57, 70, 75]}, "seebeck_coefficient_with_scattering_by_density_of_states_microvolt_per_K": {"300 K": [22, 23, 30, 11], "600 K": [27, 28, 36, 22], "900 K": [28, 29, 35, 32]}, "seebeck_coefficient_by_axis_microvolt_per_K": {"a": {"300 K": [72, 72, 66, 23], "600 K": [85, 86, 88, 50], "900 K": [77, 78, 86, 71]}, "c": {"300 K": [26, 28, 43, 35], "600 K": [14, 16, 40, 67], "900 K": [-3, -1, 22, 86]}}, "conductivity_over_relaxation_time_1e18_per_ohm_m_s": {"300 K": [30, 30, 38, 100], "600 K": [35, 36, 41, 100], "900 K": [44, 45, 48, 99]}, "conductivity_over_relaxation_time_by_axis_1e18_per_ohm_m_s": {"a": {"300 K": [35, 36, 46, 120], "600 K": [40, 41, 48, 120], "900 K": [49, 49, 54, 110]}, "c": {"300 K": [19, 19, 22, 66], "600 K": [25, 26, 27, 66], "900 K": [35, 35, 36, 67]}}, "undoped_seebeck_coefficient_microvolt_per_K": {"300 K": 63, "600 K": 68, "900 K": 56}, "undoped_seebeck_coefficient_with_scattering_by_density_of_states_microvolt_per_K": {"300 K": 22, "600 K": 27, "900 K": 28}, "undoped_seebeck_coefficient_by_axis_microvolt_per_K": {"a": {"300 K": 72, "600 K": 85, "900 K": 77}, "c": {"300 K": 26, "600 K": 13, "900 K": -3}}, "undoped_conductivity_over_relaxation_time_1e18_per_ohm_m_s": {"300 K": 30, "600 K": 35, "900 K": 44}, "undoped_conductivity_over_relaxation_time_by_axis_1e18_per_ohm_m_s": {"a": {"300 K": 35, "600 K": 40, "900 K": 49}, "c": {"300 K": 19, "600 K": 25, "900 K": 35}}, "undoped_carriers_of_each_sign_per_cm3": {"300 K": 1.2e+20, "600 K": 1.7e+20, "900 K": 2.4e+20}, "fermi_level_below_the_valence_band_top_eV": {"300 K": [0.09, 0.09, 0.12, 0.3], "600 K": [0.08, 0.08, 0.1, 0.29], "900 K": [0.07, 0.07, 0.09, 0.28]}, "conductivity_mass_in_electron_masses": {"300 K": [0.16, 0.16, 0.18, 0.28], "600 K": [0.2, 0.2, 0.21, 0.29], "900 K": [0.23, 0.24, 0.24, 0.31]}, "seebeck_mass_in_electron_masses": {"300 K": [1.1, 1.1, 1.1, 0.9], "600 K": [1.0, 1.0, 1.0, 0.98], "900 K": [1.0, 1.0, 1.0, 1.0]}, "highest_power_factor_over_relaxation_time_1e10_W_per_m_K2_s": {"300 K": 14, "600 K": 34, "900 K": 55}, "doping_at_that_power_factor_per_cm3": {"300 K": 1e+20, "600 K": 4e+20, "900 K": 9e+20}, "seebeck_coefficient_at_that_power_factor_microvolt_per_K": {"300 K": 60, "600 K": 73, "900 K": 77}, "overlap_of_these_bands_eV": 0.35}, "structure": {"cell": {"a": 6.62, "c": 5.867}, "sites": [["In", "3c", 0.2916, 0, 0], ["In", "3c", 0.6303, 0, 0.4122], ["S", "1a", 0, 0, 0.5993], ["S", "2b", "1/3", "2/3", 0.7488]], "relaxed_in": "r²SCAN+rVV10", "starting_structure": "a guess, made by putting other elements into another crystal's structure, and relaxing or resizing it with learned potentials"}, "ground_state": {"method": "r²SCAN+rVV10", "program": "dft", "energy_above_hull_meV_per_atom": 79, "magnetic_order": "none"}, "notes_on_the_results": {"notes": ["The bands are r²SCAN's, corrected by a fit to HSE06's own levels at 61 k-points. Near the edges the fit misses a point that is left out of it by about 6 meV, on average.", "The bands have an overlap of 0.35 eV, against an overlap of 0.33 eV in r²SCAN with spin–orbit coupling. A narrow gap or an overlap can change much with the method, and these results with it. HSE06 was made self-consistent on a thin k-mesh, which can widen a narrow gap by about 0.05 eV.", "Within 0.3 eV of their top, the valence bands have maxima at a point near k = (0.53, −0.25, 0.27) (6 valleys, in one spin–orbit branch), at a point near k = (0.53, −0.26, 0.28) (6 valleys, in one spin–orbit branch, 0.02 eV lower) and at a point near k = (0.57, −0.15, 0.18) (6 valleys, 0.06 eV lower). Here k is in the reciprocal axes of the conventional cell. Valleys with a barrier of under 15 meV between them count as one. Where the coupling parts the spins, a valley that is named for a point may lie beside it.", "If the real crystal has a gap, even HSE06 may leave it too narrow or closed, since the structure was relaxed without one, which can move the bonds that set it.", "The undoped crystal's own electrons and holes change the coefficient by 10 μV/K or more up to 10²⁰ per cm³ at 300 K, up to 10²⁰ at 600 K and up to 10²¹ at 900 K, and the second set's often at heavier doping and lower temperature too. Those values hang on the overlap, and on giving electrons and holes the same relaxation time.", "The undoped values hang on the overlap, and the coefficient above all on the assumption that electrons and holes have the same relaxation time.", "The highest power factor is sought among the dopings of 10¹⁷ to 10²¹ per cm³ that give the coefficient the carriers' own sign, and leave the Fermi level within 0.5 eV of the overlap. At 300, 600 and 900 K its coefficient is under 100 μV/K in size, so the carriers' own conduction of heat would leave a poor thermoelectric.", "The remaining notes are on the crystal's structure and ground state.", "The crystal's relaxation began in space group P3 with 9 atoms in the primitive cell, and ended within 0.03 Å of the higher symmetry of space group P31m."]}, "run_times": {"this_property": ["r²SCAN single point (9 atoms, 4×4×4 k-mesh): 6 s on 4 vCPUs (AMD EPYC).", "r²SCAN single point (9 atoms, 486 k-points): 9 s on 16 vCPUs (AMD EPYC).", "r²SCAN single point with band energies, 3 runs (9 atoms, 243 k-points): from 9 s (bands at 79 k-points) to 30 s (bands at 710 k-points) on 16 vCPUs (AMD EPYC), summing to 57 s.", "r²SCAN single point with band energies (9 atoms, 243 k-points, bands at 38 k-points): 13 s on 4 vCPUs (AMD EPYC).", "r²SCAN+SOC single point with band energies, 10 runs (9 atoms, 300 k-points): from 21 s (bands at 6 k-points) to 53 s (bands at 130 k-points) on 16 vCPUs (AMD EPYC), summing to 6.2 min.", "Gaussian-process model of a hybrid's correction to the bands, 4 runs: 4 to 5 s each on 4 vCPUs, summing to 17 s.", "HSE06+SOC single point with band energies, 3 runs (9 atoms, 18 k-points, light settings): from 3.5 min to 4.7 min (both of those: bands at 17 k-points) on 16 vCPUs (AMD EPYC), summing to 13 min.", "BoltzTraP2, band interpolation and Boltzmann transport (9 atoms, 16 bands, 742 irreducible k-points): 33 s on 4 vCPUs (AMD EPYC).", "BoltzTraP2, band interpolation and search for valleys (9 atoms, 16 bands, 742 irreducible k-points): 26 s on 4 vCPUs (AMD EPYC).", "Together these used 5.4 vCPU-hours."]}}